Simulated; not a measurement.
{"step": "Cu(hfac)(cod)* → Cu(CF3C(O)CC(CF3)O)(cod)* + H*", "covered_by": "C2H5*, 7 in the cell, or 3.8 a nm²", "abbreviations": {"cod": "1,5-cyclooctadiene, C8H12", "hfac": "hexafluoroacetylacetonate, C5HO2F6"}, "face": "θ-CuAl₂(001)", "about": "Part of a network of reactions for the thermal atomic layer deposition of CuAl2 on itself. The slab was cut from the crystal at rev-vdW-DF2's lattice (a = 6.044, c = 4.870 Å), and is 7.1 Å thick, with its lowest 55% of atoms held and Al outermost. In rev-vdW-DF2 it had the lowest surface energy of 29 endings of 9 low-index faces that aren't polar, each in its smallest cell, at chemical potentials midway between those of the film's equilibria with its two neighbouring solids. In rev-vdW-DF2's tests of this slab with Cl, CO and an adatom, a finer k-mesh than the energies' moved an energy of adsorption by up to 0.07 eV (5.8%), a wider cell (where the site was the same) by 0.02 eV (1.8%), and more held layers by 0.10 eV (8.0%), where the percentages are of those energies' mean size. The film is taken to be this form of the crystal, though it may grow in another, or be amorphous.", "method": "Plane-wave PAW DFT in our DFT code. rev-vdW-DF2 made the structures and vibrations, from starts that learned potentials proposed, and r²SCAN+rVV10, optB88-vdW and RPBE are single points on those structures. optB88-vdW is close kin to rev-vdW-DF2, so their agreement shows little. RPBE has no dispersion, so it binds large fragments too weakly, to the slab and to each other. A star marks what is adsorbed. Energies are electronic, with no zero-point energy unless they say so. PET-MAD ran with D3 dispersion. The slab is Al80Cu30, with its lowest 60 atoms held, in a cell of 1.83 nm² by 27.5 Å, with a dipole correction. Its k-mesh is 2×2 shifted for structures and 3×3 for energies, which are extrapolated from a Gaussian smearing of 0.2 eV. Each energy had a search for lower electronic states. rev-vdW-DF2's also tested for a magnet, and the other methods have spin only where it found one. In a bond or a structure the slab's atoms are marked (s) and the layer's (l), and z is from the slab's highest atom under the layer alone. Atoms count as bonded within 1.22 times the sum of their covalent radii plus 0.1 Å, and hollows of different stacking aren't told apart. Wavenumbers are with the slab held still, so by the reduced mass the stretch of a bond to one of its atoms is too low, by up to about half where that atom is much the lighter. The layer is held still too, so the stretch of a heavy atom's bond to one of its light atoms can be several times too low. The layer's copies are spectators, and whatever the equation names is added to them. Every structure has that same count, which stay whole on the slab but are arranged anew, and its energy is taken against the layer alone, as its own search arranged it, which needn't be the lowest way. What is added can squeeze the spectators into the rest of a small cell, which can cost more than on a wide face at this coverage. Only a metal atom that is added, bare or in a complex, may bond to spectators, and not if one of its ligands is their like. Any other bond to one counts as another species, and so as another step. Whether such a layer would form, or last at a process's temperature, isn't tested here. Each reactant and product is at its lowest found, in a cell of its own with the whole layer. But Cu(hfac)(cod)* was sought by landing the free molecule, so a lower form may lie behind a barrier. A path may pass through such a form, and the values still count from the given one.", "the_layer_alone_in_rev-vdW-DF2": {"copies_by_their_bonds": {"C to 1 Al": 7}}, "search": "The learned potential PET-MAD began 18 scans and 40 guesses with the bonds half made, tried tops in 112 further arrangements of the spectators, and refined the lowest. A further search put DFT's top on the clean face among the spectators. DFT tried only the lowest few paths, and a lower one may exist. Moves between sites, of the spectators too, are taken to be faster than the step.", "known_errors": ["Against 15 barriers of small molecules on Ru, Rh, Ir and NiAl, derived from measurements (three are those of functionals that match molecular beams, one of them RPBE), the mean absolute error was 0.41 eV (46% of the mean size) in rev-vdW-DF2, 0.50 (55%) in r²SCAN+rVV10, 0.35 (39%) in optB88-vdW and 0.16 (18%) in RPBE. On average rev-vdW-DF2 put the 7 from the gas 0.56 eV (77%) too low, the 5 splittings on the surface 0.29 eV (31%) too low and the 3 recombinations 0.28 eV (22%) too high. In rev-vdW-DF2, 29 differences between them of over 0.2 eV (0.87 on average) were 58% off, and 86% had the right sign. So rev-vdW-DF2 missed our pass mark (0.2 eV and 25%, with differences under 50% off and 85% right in sign). RPBE met it. Trends between faces are barely tested. No measured case had a halogen, a precursor or a large ligand, or was on Mo or a silicide.", "In all 26 whole reactions that were checked against tabulated enthalpies (of metal halides, carbonyls and RuO₄), all four methods put the way from the gaseous precursor to the film too far uphill, by a mean 1.6 to 1.9 eV a molecule (47% to 57% of the mean size). Their spread doesn't show this error, and how it's shared among the steps is unknown.", "That check is of clean faces. Among spectators only two values were checked, water's binding among O on Ru and CO's barrier to burning among O on Rh (with 0.44 of a layer, against the measured 0.5), and the mean absolute error was 0.18 eV (20% of the mean size) in rev-vdW-DF2, 0.33 (37%) in r²SCAN+rVV10, 0.18 (21%) in optB88-vdW and 0.27 (30%) in RPBE. These are too few for a pass.", "A lower arrangement may exist. A fragment that is no step's reactant has seldom had such a start.", "It found one for 1 of the 2 that had none.", "In 14 random cases with no spin in the narrower cells, VASP's r²SCAN+rVV10 gave the saddles' heights over their two ends within 0.008 eV of this program's on average (1.0% of their mean size), and 0.04 eV at worst."], "outcome": "The top is a saddle that was converged on DFT's forces, with a negative curvature along its mode. DFT relaxations from its two sides gave the structures before and after it. Those could stop at 0.05 eV/Å, so either may be a shelf and no true minimum.", "top_above_the_reactants_eV": {"covered": {"rev-vdW-DF2": 2.37, "r²SCAN+rVV10": 2.43, "optB88-vdW": 2.46, "RPBE": 2.59, "range": "0.22 eV, 9% of their mean size (0.09 eV without RPBE)"}, "clean": {"r²SCAN+rVV10": 2.09, "optB88-vdW": 2.05, "RPBE": 1.99}}, "top_above_the_free_molecule_eV": {"covered": {"rev-vdW-DF2": 0.07, "r²SCAN+rVV10": -0.58, "optB88-vdW": -0.25, "RPBE": 3.86, "range": "4.44 eV, 373% of their mean size (0.65 eV without RPBE)", "signs": "differ"}, "clean": {"optB88-vdW": -1.39, "RPBE": 1.21}}, "rise_of_the_top_from_the_clean_face_eV": {"r²SCAN+rVV10": 0.6, "optB88-vdW": 1.14, "RPBE": 2.65, "signs": "agree"}, "entrance": {"about": "A rough estimate of what it costs to get through the layer. PET-MAD pressed the molecule through the layer onto the slab and lifted it off in several ways, and DFT relaxed only the highest point of the lowest one or two, with the height of its centre held and springs that keep its bonds from stretching far, which can raise it. A point whose layer then moved by over 0.8 Å is passed over, so the easiest way in may be lower. It lay 2.7 Å from the slab. That is no saddle, it includes any rearranging of the layer, and the factor has no entropy. In rev-vdW-DF2 it takes 0.6 eV/Å to hold it there, so it's on a steep slope, and the top lies elsewhere. The layer moved by up to 0.4 Å in that relaxation, so a point further in may lie higher.", "above_the_free_molecule_eV": {"r²SCAN+rVV10": 0.05, "optB88-vdW": 0.07, "RPBE": 2.85, "signs": "agree"}, "°C": [200, 300, 400], "log10_Boltzmann_factor": {"rev-vdW-DF2": [-4.4, -3.6, -3.1], "r²SCAN+rVV10": [-0.6, -0.5, -0.4], "optB88-vdW": [-0.8, -0.6, -0.5], "RPBE": [-30.4, -25.1, -21.4], "range": [29.8, 24.6, 21.0], "range_without_RPBE": [3.8, 3.1, 2.7]}}, "rates": {"about": "By transition-state theory, at kT/h over the highest in free energy of the top and the two sides, with no tunnelling, diffusion or count of equivalent paths. Where two fragments meet, a constant is per site, and is to be multiplied by both coverages. The adsorbate's atoms vibrate harmonically on a rigid slab, with imaginary modes and those under 50 cm⁻¹ raised to that, which understates the entropy of what is loosely bound. They leave out the layer's own vibrations and the entropy of its arrangements. The products apart have no energy here, so no rise to them is counted.", "°C": [200, 300, 400], "forward": {"rev-vdW-DF2_zero_point_change_to_the_top_eV": -0.23, "rev-vdW-DF2_prefactor_over_the_top_at_300_°C_per_s": "8.4e+12", "log10_rate_constant_per_s": {"rev-vdW-DF2": [-9.9, -5.9, -3.0], "r²SCAN+rVV10": [-10.6, -6.4, -3.4], "optB88-vdW": [-10.8, -6.6, -3.6], "RPBE": [-12.3, -7.8, -4.7], "range": [2.4, 1.9, 1.7], "range_without_RPBE": [0.9, 0.7, 0.6]}}, "from_the_gas": {"about": "Of an ideal gas that is trapped at every collision, and then either leaves or takes this step, on 15 sites a nm². It assumes a free way to where the path begins, which may be a ready hole in the layer, so the real chance may be orders of magnitude lower, as by the entrance's factor.", "collisions_per_site_and_s_at_10_Pa": [4100.0, 3800.0, 3500.0], "log10_chance_per_collision_if_the_way_in_is_free": {"rev-vdW-DF2": [-6.2, -6.3, -6.3], "r²SCAN+rVV10": [-0.1, -0.7, -1.5], "optB88-vdW": [-2.8, -3.5, -3.9], "RPBE": [-46.7, -39.7, -34.8], "range": [46.6, 39.0, 33.3], "range_without_RPBE": [6.1, 5.6, 4.8]}}}, "in_rev-vdW-DF2": {"apart": {"Cu(hfac)(cod)*": "Cu to 2 Al; O to 1 Al (×2); C to 1 Al"}, "along_the_path": {"before": {"eV_against_the_top_on_the_structures_mesh": -2.36, "parting_C24–H25_Å": 1.09, "bonded": "Cu to 2 Al; O to 1 Al (×2); C to 1 Al"}, "top": {"eV_against_the_top_on_the_structures_mesh": 0.0, "parting_C24–H25_Å": 1.75, "bonded": "Cu to 3 Al; O to 1 Al (×2); C to 1 Al (×2); H to 1 Al"}, "after": {"eV_against_the_top_on_the_structures_mesh": -0.71, "parting_C24–H25_Å": 2.73, "bonded": "Cu to 2 Al; O to 1 Al (×2); C to 1 Al (×3); H to 2 Al"}}, "at_the_top": {"bonds_to_the_slab_Å": {"Cu1–Al(s)": [2.49, 2.59, 2.96], "O22–Al(s)": [1.8], "C23–Al(s)": [2.1], "C24–Al(s)": [2.39], "H25–Al(s)": [1.85], "O27–Al(s)": [1.84]}, "own_bonds_Å": {"Cu1–C2": 2.19, "Cu1–C4": 2.13, "C2–C4": 1.38, "C4–C6": 1.51, "C6–C9": 1.54, "C9–C12": 1.51, "C12–C14": 1.34, "C14–C16": 1.5, "C2–C19": 1.5, "C16–C19": 1.54, "O22–C23": 1.46, "C23–C24": 1.47, "C24–C26": 1.36, "Cu1–O27": 2.12, "C26–O27": 1.39, "C26–C28": 1.52, "C28–F29": 1.37, "C28–F30": 1.34, "C28–F31": 1.38, "C23–C32": 1.53, "C32–F33": 1.35, "C32–F34": 1.38, "C32–F35": 1.36}, "bader_charge_e": -3.4, "bader_charges_e": {"Cu1": 0.06, "C2": -0.1, "C4": -0.11, "C6": 0.04, "C9": 0.05, "C12": -0.04, "C14": -0.04, "C16": 0.05, "C19": 0.06, "O22": -1.28, "C23": -0.02, "C24": -0.28, "C26": 0.38, "O27": -1.28, "C28": 1.7, "F29": -0.62, "F30": -0.64, "F31": -0.65, "C32": 1.69, "F33": -0.64, "F34": -0.63, "F35": -0.64}, "work_function_eV": {"the_layer_alone": 4.27, "with_it": 4.23}, "wavenumbers_cm-1": "1068i 50 51 62 65 68 73 77 89 95 104 110 114 118 127 137 152 164 169 189 202 235 252 264 271 314 321 329 349 368 379 387 416 458 473 493 501 507 511 549 590 599 613 645 676 680 706 731 750 760 800 806 815 839 850 882 884 904 942 959 971 987 991 996 1002 1010 1020 1071 1082 1085 1097 1101 1135 1153 1174 1194 1198 1217 1257 1261 1297 1306 1334 1344 1387 1391 1413 1418 1436 1466 1478 1556 1666 2893 2901 2930 2949 2965 2989 3002 3011 3025 3042 3049 3070", "to_the_nearest_spectators_Å": ["F35–H(l) 2.08", "F31–H(l) 2.25", "F35–H(l) 2.39"]}}, "notes": ["Cu(hfac)(cod)* is bound differently on the clean face (Cu to 1 Al; O to 1 Al; C to 1 Al; O to 2 Al), so the two faces' values are of unlike states.", "The two faces' tops are bound in unlike ways, so their difference includes a change of path.", "In RPBE the reactant lies above the free molecule at this structure, so barriers and rates from that state mean little there."], "doubts": ["Some of these results are doubtful; see the notes after them."], "notes_on_the_results": {"doubts": ["In rev-vdW-DF2 1 of 6 starts of Cu(hfac)(cod)* didn't stay as they were. The lowest of those became Cu(cod)* + hfac*, 0.21 eV below the given state, which may be short-lived.", "On PET-MAD 14 of 112 starts of Cu(hfac)(cod)* broke up, so it may split where it reaches the slab, as most of those starts put it in a ready hole in the layer. Its state is only the lowest that stayed whole.", "In rev-vdW-DF2 4 of 5 starts of Cu(hfac)(cod)* on the clean face didn't stay as they were. The lowest of those became Cu(cod)* + hfac*, 0.62 eV below the given state, which may be short-lived.", "On PET-MAD 19 of 112 starts of Cu(hfac)(cod)* on the clean face broke up, so it may split as it lands. Its state is only the lowest that stayed whole.", "The top, with the layer, moves an atom of the slab by about 0.76 Å, so it doesn't simply lie on the face as that was cut."]}, "run_times": ["a search for a fragment's layers with the learned potential PET-MAD (250 atoms): 13,438 s on 16 vCPUs (AMD EPYC).", "anneals by molecular dynamics, and relaxations with a learned potential, and not DFT (159 atoms): 118 s on one shared H100.", "relaxations with a learned potential, and not DFT (159 atoms): 2 s on one shared H100.", "rev-vdW-DF2 relaxation of a slab in our DFT code, 5 runs (159 atoms): 131 to 1,010 s each on 16 vCPUs (AMD EPYC, Intel Xeon).", "rev-vdW-DF2 single point on a slab in our DFT code, with a search for lower electronic states, 4 runs (159 to 194 atoms): 116 to 558 s each on 16 vCPUs (AMD EPYC, Intel Xeon).", "a search for a fragment's poses with the learned potential PET-MAD (145 atoms): 3,083 s on 16 vCPUs (AMD EPYC).", "a search for a step's saddles with the learned potential PET-MAD, 3 runs (145 to 194 atoms): 2,347 to 4,766 s each on 16 vCPUs (AMD EPYC, Intel Xeon).", "a search for a fragment's poses among spectators with the learned potential PET-MAD (194 atoms): 5,325 s on 16 vCPUs (Intel Xeon).", "rev-vdW-DF2 search for a saddle and its ends in our DFT code, with the learned potential PET-MAD choosing the steps, 3 runs (194 atoms): 1,306 to 1,447 s each on 16 vCPUs (AMD EPYC).", "r²SCAN+rVV10 single point on a slab in our DFT code, with a search for lower electronic states, 2 runs (159 to 194 atoms): 239 to 257 s each on 16 vCPUs (AMD EPYC, Intel Xeon).", "optB88-vdW single point on a slab in our DFT code, with a search for lower electronic states, 2 runs (159 to 194 atoms): 94 to 95 s each on 16 vCPUs (AMD EPYC).", "RPBE single point on a slab in our DFT code, with a search for lower electronic states, 2 runs (159 to 194 atoms): 73 to 97 s each on 16 vCPUs (AMD EPYC).", "rev-vdW-DF2 force constants of an adsorbate by finite differences in our DFT code, 6 runs (194 atoms): 1,018 to 2,506 s each on 16 vCPUs (AMD EPYC, Intel Xeon)."]}